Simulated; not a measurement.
{"formula": "Mg2NiTa2O8", "space_group": "C2/c", "property": "surface energy and band edges", "of": {"face": "(1 0 0)", "termination": "half a plane of Ni, with O at 1.09 Å beneath it as cut"}, "method": {"name": "r²SCAN+U (U = 2.4 eV on Ni) on a slab, with HSE06 for the band edges that are marked so", "program": "dft", "known_error": "Magnets with a gap are untested, and on ten faces of other crystals ionisation energies were on average 0.8 eV too low in r²SCAN and 0.4 eV off in HSE06, and up to 1.7 and 1.1 too low. No slab in those tests had a U."}, "notes": ["The slab was started in the crystal's magnetic order, and no other was tried at the face.", "The band edges are the crystal's own, and leave out the face's states in the gap.", "The moments are sizes, for each element's outermost atoms, however deep those lie. Each is within a sphere whose radius is about 0.4 of its atom's shortest bond, so a change in that bond at the face changes the value by that alone.", "The cut leaves half of one plane on each side, and a face that ends in a whole plane can have very different values.", "The cut breaks 19.8 Ni–O (2.05 to 2.13 Å) bonds per nm², for the two new faces together.", "With a U, the d or f electrons at a face may have several states, and no other was sought.", "The slab is bare and stoichiometric. A learned potential (PET-OMat) chose its cut and starting positions, from which r²SCAN+U relaxed it, with its middle held. A reconstruction may have been missed.", "The values leave out spin–orbit coupling.", "The remaining notes are on the crystal's structure and ground state.", "In our tests on oxides of divalent Mn or Ni, the gap in r²SCAN with a U was mostly too narrow, by up to 1.8 eV.", "r²SCAN+U can choose the wrong magnetic order, or give one to a crystal that really has none."], "caution": "The crystal's structure or ground state is in some doubt; see the notes after the results.", "structure": {"cell": {"a": 18.773, "b": 5.912, "c": 5.131, "beta": 89.84}, "sites": [["Mg", "8f", 0.228, 0.1425, 0.2459], ["Ni", "4e", 0, 0.1424, 0.25], ["Ta", "8f", 0.1144, 0.3335, 0.7451], ["O", "8f", 0.0582, 0.1216, 0.5859], ["O", "8f", 0.0694, 0.3875, 0.0832], ["O", "8f", 0.1858, 0.3974, 0.4563], ["O", "8f", 0.1906, 0.1453, 0.8827]], "relaxed_in": "r²SCAN+U (U = 2.4 eV on Ni)", "starting_structure": "a calculated one from the Materials Project", "slab": {"atoms": 78, "thickness_A": 28.2, "surface_cell": {"a": 5.13, "b": 5.91, "gamma": 90.0}}}, "values": {"surface_energy_J_per_m2": 1.17, "ionisation_energy_eV": 6.16, "electron_affinity_eV": 2.32, "ionisation_energy_hse06_eV": 6.8, "electron_affinity_hse06_eV": 1.88, "gap_at_face_eV": 2.81, "empty_surface_states_below_conduction_bottom_eV": 1.02, "tensile_surface_stress_averaged_over_directions_N_per_m": -2.3, "outer_atoms_move_out_from_slab_middle_A": {"Ni": -0.48}, "moment_within_spheres_of_topmost_atoms_μB": {"Ni": 1.58}, "their_moment_within_spheres_in_the_crystal_μB": {"Ni": 1.72}}, "ground_state": {"method": "r²SCAN+U", "program": "dft", "energy_above_hull_meV_per_atom": 28, "magnetic_order": "ferromagnetic", "kind_of_order_is_decided_in_this_method": false}, "notes_on_the_results": {"notes": ["Another cut of this face gives 1.11 J/m².", "The remaining notes are on the crystal's structure and ground state.", "The magnetic order is undecided, since the lowest states are too close to rank with confidence."]}, "run_times": {"this_property": ["The learned potential PET-OMat, first guess at the structure, which DFT may not use (26 atoms): 11 s on 4 vCPUs (AMD EPYC).", "The learned potential PET-OMat, screening and relaxations of candidate slabs, 4 runs: from 1.9 min (at most 96 atoms, 1 face) to 7.9 min (at most 200 atoms, 6 faces) on 16 vCPUs (AMD EPYC), summing to 17 min.", "r²SCAN+U relaxation in a fixed cell, 3 runs (52 atoms, spin-polarised, cell with vacuum): from 39 s (12 k-points, 5 steps) to 55 s (12 k-points, 6 steps) on 16 vCPUs, summing to 2.4 min.", "r²SCAN+U single point, 4 runs (spin-polarised): from 11 s (26 atoms, 48 k-points) to 35 s (52 atoms, 12 k-points, cell with vacuum) on 16 vCPUs (AMD EPYC), summing to 1.8 min.", "r²SCAN+U single point (26 atoms, 60 k-points, spin-polarised): 40 s on 4 vCPUs (Intel Xeon 6975P-C).", "r²SCAN+U relaxation in a fixed cell, 7 runs (spin-polarised, cell with vacuum): from 56 s (52 atoms, 8 k-points, 7 steps) to 2.8 min (78 atoms, 8 k-points, 6 steps) on 16 vCPUs (Intel Xeon), summing to 12 min.", "r²SCAN+U single point, 13 runs (spin-polarised): from 28 s (52 atoms, 9 k-points, cell with vacuum) to 2.5 min (78 atoms, 12 k-points, cell with vacuum) on 16 vCPUs (Intel Xeon), summing to 17 min.", "r²SCAN+U single point with band energies, 5 runs (78 atoms, spin-polarised, cell with vacuum): from 2.9 min (12 k-points, bands at 22 k-points) to 4.5 min (16 k-points, bands at 38 k-points) on 16 vCPUs (Intel Xeon), summing to 19 min.", "r²SCAN+U single point with band energies, 2 runs (26 atoms, bands at 1 k-point, spin-polarised): 27 s (24 k-points) and 29 s (25 k-points) on 4 vCPUs (Intel Xeon).", "HSE06 single point with band energies (26 atoms, 25 k-points, bands at 3 k-points, spin-polarised): 66 s on 16 vCPUs (Intel Xeon).", "HSE06 single point, 5 runs (52 atoms, spin-polarised, cell with vacuum): from 4.5 min (9 k-points) to 9.8 min (6 k-points) on 16 vCPUs (Intel Xeon), summing to 32 min.", "Together these used 27 vCPU-hours.", "These runs were for 5 cuts of its faces together."]}}